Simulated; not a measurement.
{"formula": "Pb5S2I6", "space_group": "C2/m", "property": "relaxed structure and ground state", "method": {"name": "r²SCANh", "program": "dft", "in_general": "The crystal is relaxed with density functional theory in a plane-wave PAW code, using r²SCANh, a hybrid of r²SCAN with a tenth of exact exchange, with spin. DFT starts from a learned potential's guess (PET-MAD or PET-OMat) where that lies near the starting structure, and from the starting structure too where the guess goes far. A few collinear magnetic orders are tried wherever a moment survives, and the relaxation keeps the starting symmetry unless such an order lowers it. All this is at 0 K, for perfectly ordered crystals, without zero-point energy, spin–orbit coupling, a Hubbard U or long-range dispersion forces. Here r²SCAN relaxes each crystal first and searches its magnetic orders. r²SCANh then relaxes it again on a coarser k-mesh, and its energy is corrected to the usual mesh by the change that r²SCAN shows between the two. That leaves an error of about 2 meV per atom in an insulator, and up to 20 in a metal. Where both functionals give a crystal no moments and a gap of over 0.15 eV, and r²SCAN shows that the coarser mesh displaces its structure, that is corrected in the same way.", "caveats": ["Spin–orbit coupling, which is left out, may narrow this gap. In our tests on 186 insulators with lead, pooled over methods from PBE and r²SCAN to hybrids and G₀W₀, it took 0.3 eV off the gap in the median, and up to 1.4."]}, "values": {"volume_Å3_per_atom": 37.33, "density_g_per_cm3": 6.37, "formation_energy_eV_per_atom": -0.752, "band_gap_eV": 2.65, "least_direct_gap_eV": 2.65, "magnetic_order": "none"}, "structure": {"cell": {"a": 14.74, "b": 4.484, "c": 14.844, "beta": 98.45}, "sites": [["Pb", "2a", 0, 0, 0], ["Pb", "4i", 0.1305, 0, 0.4638], ["Pb", "4i", 0.2156, 0, 0.7566], ["S", "4i", 0.2804, 0, 0.5945], ["I", "4i", 0.1252, 0, 0.201], ["I", "4i", 0.3693, 0, 0.0678], ["I", "4i", 0.4246, 0, 0.3593]], "relaxed_in": "r²SCANh", "starting_structure": "a measured one from the Crystallography Open Database", "before_relaxation": {"space_group": "C2/m", "cell": {"a": 14.338, "b": 4.437, "c": 14.552, "beta": 98.04}, "sites": [["Pb", "2a", 0, 0, 0], ["Pb", "4i", 0.1266, 0, 0.4633], ["Pb", "4i", 0.2164, 0, 0.7606], ["S", "4i", 0.2803, 0, 0.5943], ["I", "4i", 0.1185, 0, 0.2043], ["I", "4i", 0.3637, 0, 0.064], ["I", "4i", 0.4266, 0, 0.3565]]}}, "measured": ["Measured at an unlisted temperature: a = 14.338 Å, b = 4.437 Å, c = 14.552 Å and β = 98.04° (Zeitschrift für Naturforschung B 25, 223, 1970; COD 7222854). The relaxed volume is 5.9% larger. In the measured cell, the relaxed fractional coordinates put every atom within 0.12 Å of its measured place."], "notes_on_the_results": {"notes": ["Relaxed Pb₅S₂I₆: space group C2/m, 13 atoms in the primitive cell, 37.33 Å³ per atom, 6.37 g/cm³", "Neighbours: Pb1 has 6 I (4 at 3.21 and 2 at 3.27 Å) [PbI₆ octahedron]. Pb2 has 3 S (1 at 2.72 and 2 at 2.80 Å) and 5 I (2 at 3.63, 1 at 3.89 and 2 at 3.91 Å). Pb3 has 1 S at 2.72 Å and 6 I (2 at 3.24, 2 at 3.35 and 2 at 3.79 Å). S has 4 Pb (2 at 2.72 and 2 at 2.80 Å). I1 has 3 Pb (2 at 3.24 and 1 at 3.27 Å). I2 has 4 Pb (2 at 3.21 and 2 at 3.79 Å, the nearest two 89° apart). I3 has 6 Pb (2 at 3.35, 2 at 3.63 and 2 at 3.91 Å).", "The strongest bonds, judged by their lengths, form layers, and the shortest contact between those is Pb–I at 3.79 Å.", "Formation energy: −0.752 eV per atom, from fcc Pb (space group Fm-3m), orthorhombic S₈ (space group Fddd) and solid I₂ (space group Cmce).", "Magnetism: no moments.", "r²SCAN had relaxed the crystal to 37.44 Å³ per atom.", "Band gap (r²SCANh): 2.65 eV, direct, at the zone-boundary point k = (1, 0, 0). Spin–orbit coupling, which is left out, may narrow this gap. In our tests on 186 insulators with lead, pooled over methods from PBE and r²SCAN to hybrids and G₀W₀, it took 0.3 eV off the gap in the median, and up to 1.4. On this structure r²SCAN's gap is 2.17 eV, and direct. Here k is in the reciprocal axes of the conventional cell."]}, "run_times": {"this_calculation": ["r²SCAN single point, 3 runs (13 atoms): from 7 s (15 k-points) to 33 s (25 k-points, spin-polarised) on 4 vCPUs (Intel Xeon), summing to 61 s.", "r²SCAN relaxation, 2 runs (13 atoms): 9 s (80 k-points, 2 steps) and 11 s (25 k-points, 7 steps) on 16 vCPUs.", "r²SCANh relaxation (13 atoms, 15 k-points, 6 steps): 3.4 min on 16 vCPUs (Intel Xeon).", "r²SCAN single point with band energies (13 atoms, 25 k-points, bands at 63 k-points): 20 s on 16 vCPUs (Intel Xeon).", "r²SCAN single point with band energies (13 atoms, 25 k-points, bands at 10 k-points): 10 s on 4 vCPUs (Intel Xeon).", "r²SCANh single point with band energies (13 atoms, 25 k-points, bands at 4 k-points): 84 s on 16 vCPUs (Intel Xeon).", "Together these used 92 vCPU-minutes."]}}